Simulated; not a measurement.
{"material": "amorphous MgSrO₂ on monolayer WSe₂", "family": "amorphous insulators on monolayer channels", "design": {"channel": "WSe2", "host": "Sr", "guest": "Mg", "share": 0.5, "nitrogen": 0}, "what": "one cell of amorphous MgSrO₂", "formula": "Mg29Sr29O58", "method": "Quenched from the melt with the learned potential PET-MAD, which also gave the vibrations, and relaxed with its cell in r²SCAN (our DFT code). The gap with vibrations is from one snapshot, so its difference from the gap at rest is noisy. A gap is at Γ. It passes over one filled level for every 20 anions, and up to as many empty ones that are spread over fewer than ten atoms. The optical permittivity is from r²SCAN in VASP.", "check_against_measurements": {"summary": "This method failed its check, against 20 barriers for holes by photoemission on MoS₂ and WS₂ of one or more layers. A change of insulator was 1.31 eV off (root mean square), where 0.5 was allowed and predicting no change gives 1.28. The values were 1.0 eV off, and the worst, one each of TiO₂ and ZnO, 2.5 eV. Three changes of channel on silica were 0.95 eV off, against 0.57. Six conduction edges by internal photoemission were from 0.4 eV too low to 1.4 eV too high. These figures are from before hydrogen was tethered to the anions in the melt. The channel's gap, which the barrier for electrons subtracts, is unchecked, as are the density, the permittivity and the bonds.", "properties": {}}, "caveats": ["By our own rule, a cell is partly crystallised if its cations' strongest Bragg peak is over half a perfect crystal's. Glassy ones have 0.15 to 0.4 of it, and some lie between.", "The hybrid's gaps of these glasses can miss those of real films by about 2 eV either way. Silica's is 9.9 eV against a measured 8.9 (Afanas'ev and Stesmans, 2000)."], "quench_ps": 13.8, "partly_crystallised": false, "density_g_cm3": 3.771, "optical_permittivity_zz": 3.127, "gap_ev": {"r2scan": 3.053, "hse06": 3.987, "dielectric_dependent_pbe0": 5.323, "dielectric_dependent_pbe0_with_vibrations": 5.11}, "cations": {"Mg": {"anions_around": 4.172, "median_bond_angstrom": 1.988}, "Sr": {"anions_around": 5.621, "median_bond_angstrom": 2.527}}, "largest_force_left_ev_angstrom": 0.023, "structure_from_learned_potential": {"lattice_angstrom": [[12.279, 0.0, 0.0], [0.0, 12.279, 0.0], [0.0, 0.0, 12.279]], "sites_fractional": [["O", 0.9075, 0.2337, 0.7653], ["O", 0.4764, 0.82, 0.0987], ["Sr", 0.8378, 0.6524, 0.9296], ["Sr", 0.0593, 0.0371, 0.331], ["Mg", 0.5136, 0.063, 0.8085], ["O", 0.1653, 0.1589, 0.2074], ["O", 0.7407, 0.1473, 0.6165], ["Mg", 0.7286, 0.7489, 0.2095], ["Sr", 0.5334, 0.6074, 0.452], ["Mg", 0.7096, 0.3918, 0.3942], ["O", 0.2295, 0.9704, 0.4553], ["Mg", 0.1971, 0.2316, 0.0593], ["Mg", 0.7101, 0.9939, 0.6344], ["O", 0.0324, 0.645, 0.6463], ["Mg", 0.2598, 0.8358, 0.3655], ["O", 0.6268, 0.2634, 0.3537], ["Mg", 0.5911, 0.7328, 0.0255], ["Sr", 0.9295, 0.8095, 0.713], ["Mg", 0.8035, 0.1229, 0.7748], ["Mg", 0.9983, 0.3453, 0.4508], ["O", 0.6551, 0.4609, 0.5299], ["O", 0.6246, 0.5747, 0.0394], ["O", 0.3389, 0.2713, 0.9831], ["Sr", 0.1518, 0.6869, 0.8204], ["Mg", 0.7344, 0.4642, 0.0813], ["Sr", 0.0845, 0.4712, 0.0393], ["O", 0.008, 0.3952, 0.6029], ["O", 0.8869, 0.5072, 0.0595], ["O", 0.7449, 0.7424, 0.7592], ["O", 0.3553, 0.5198, 0.9907], ["O", 0.118, 0.0798, 0.6781], ["Mg", 0.09, 0.7499, 0.5466], ["O", 0.1779, 0.8322, 0.6744], ["Sr", 0.0477, 0.7869, 0.1138], ["Sr", 0.8767, 0.3535, 0.9167], ["O", 0.6058, 0.9513, 0.7462], ["Sr", 0.8085, 0.3381, 0.6234], ["Mg", 0.554, 0.5361, 0.1841], ["O", 0.063, 0.4353, 0.3348], ["O", 0.7164, 0.1491, 0.1766], ["O", 0.3899, 0.98, 0.8696], ["O", 0.5017, 0.7086, 0.8887], ["O", 0.3739, 0.4921, 0.4582], ["O", 0.2021, 0.7078, 0.4464], ["Sr", 0.3336, 0.0794, 0.3249], ["Mg", 0.6409, 0.2998, 0.1937], ["Sr", 0.4207, 0.3527, 0.3321], ["Sr", 0.2867, 0.4358, 0.8323], ["O", 0.5485, 0.1157, 0.9695], ["O", 0.6651, 0.8819, 0.5314], ["O", 0.6114, 0.6579, 0.2711], ["Sr", 0.0909, 0.2785, 0.761], ["Sr", 0.5258, 0.3007, 0.9001], ["Mg", 0.695, 0.1656, 0.0187], ["Sr", 0.4506, 0.3641, 0.6162], ["O", 0.3923, 0.2224, 0.4626], ["Sr", 0.2049, 0.9663, 0.8258], ["O", 0.2501, 0.3701, 0.1947], ["Sr", 0.9071, 0.5389, 0.2589], ["O", 0.4279, 0.798, 0.3836], ["Sr", 0.9939, 0.0997, 0.9702], ["Mg", 0.3712, 0.1013, 0.9868], ["Mg", 0.5694, 0.892, 0.3994], ["O", 0.0893, 0.2143, 0.4256], ["Mg", 0.3, 0.644, 0.0731], ["O", 0.3011, 0.6101, 0.7124], ["O", 0.5067, 0.4843, 0.7977], ["O", 0.2089, 0.888, 0.2233], ["O", 0.7302, 0.8005, 0.0514], ["O", 0.2729, 0.788, 0.9883], ["O", 0.0014, 0.887, 0.5248], ["O", 0.0605, 0.283, 0.9853], ["Sr", 0.2297, 0.5586, 0.3025], ["O", 0.8445, 0.3084, 0.4243], ["Mg", 0.3265, 0.875, 0.1174], ["Mg", 0.9833, 0.5115, 0.7133], ["Mg", 0.3649, 0.3926, 0.0892], ["Sr", 0.1967, 0.5074, 0.5707], ["O", 0.7182, 0.4442, 0.2388], ["O", 0.9857, 0.7758, 0.9042], ["Mg", 0.1377, 0.9533, 0.5825], ["Sr", 0.2342, 0.1858, 0.5566], ["O", 0.0127, 0.9865, 0.1302], ["Mg", 0.4773, 0.7387, 0.2429], ["O", 0.3989, 0.6086, 0.1995], ["Mg", 0.1389, 0.2957, 0.2864], ["O", 0.153, 0.6238, 0.133], ["O", 0.5076, 0.383, 0.1565], ["O", 0.8458, 0.9812, 0.7183], ["Mg", 0.4479, 0.6305, 0.7547], ["Sr", 0.5633, 0.1464, 0.501], ["O", 0.8641, 0.0487, 0.3653], ["Mg", 0.5015, 0.5547, 0.9426], ["O", 0.6789, 0.8823, 0.2801], ["O", 0.2598, 0.3447, 0.6652], ["Sr", 0.6782, 0.5635, 0.7035], ["O", 0.5245, 0.6929, 0.633], ["O", 0.7998, 0.0892, 0.9338], ["Sr", 0.5545, 0.0072, 0.169], ["Sr", 0.9341, 0.0972, 0.5677], ["Mg", 0.4146, 0.8343, 0.9285], ["Sr", 0.8318, 0.8558, 0.4166], ["Sr", 0.3423, 0.7684, 0.5795], ["O", 0.7009, 0.3243, 0.013], ["Mg", 0.6228, 0.8084, 0.6737], ["Mg", 0.1767, 0.0232, 0.1271], ["Mg", 0.7758, 0.1812, 0.3359], ["O", 0.1931, 0.0832, 0.9793], ["O", 0.0919, 0.4885, 0.8359], ["O", 0.3583, 0.0296, 0.1295], ["Sr", 0.741, 0.9068, 0.8831], ["O", 0.8832, 0.7393, 0.2526], ["O", 0.5047, 0.2046, 0.7297], ["O", 0.8383, 0.4899, 0.7785], ["O", 0.5114, 0.0296, 0.3587], ["Sr", 0.8222, 0.9773, 0.1733]]}, "structure_after_r2scan": {"lattice_angstrom": [[12.386, -0.036, -0.33], [-0.036, 12.471, 0.071], [-0.33, 0.071, 11.908]], "sites_fractional": [["O", 0.9098, 0.2252, 0.7736], ["O", 0.48, 0.8226, 0.0919], ["Sr", 0.8413, 0.6529, 0.9362], ["Sr", 0.0599, 0.0412, 0.336], ["Mg", 0.5121, 0.0601, 0.8058], ["O", 0.1755, 0.1578, 0.2171], ["O", 0.7402, 0.1423, 0.6152], ["Mg", 0.7332, 0.7518, 0.2112], ["Sr", 0.5229, 0.6089, 0.4476], ["Mg", 0.7044, 0.3934, 0.395], ["O", 0.2375, 0.9616, 0.4624], ["Mg", 0.1994, 0.2344, 0.0642], ["Mg", 0.7121, 0.9882, 0.6309], ["O", 0.0252, 0.6451, 0.6396], ["Mg", 0.2627, 0.8339, 0.3611], ["O", 0.6201, 0.2671, 0.3535], ["Mg", 0.5936, 0.7319, 0.0205], ["Sr", 0.9247, 0.8044, 0.7092], ["Mg", 0.8001, 0.1198, 0.7772], ["Mg", 0.9976, 0.3398, 0.4525], ["O", 0.6486, 0.4592, 0.531], ["O", 0.6266, 0.576, 0.0366], ["O", 0.3338, 0.2745, 0.9769], ["Sr", 0.1531, 0.6833, 0.8243], ["Mg", 0.733, 0.4639, 0.0773], ["Sr", 0.0871, 0.4689, 0.0491], ["O", 0.0028, 0.393, 0.6076], ["O", 0.8867, 0.5021, 0.0662], ["O", 0.7452, 0.7376, 0.765], ["O", 0.35, 0.5269, 0.987], ["O", 0.1186, 0.0751, 0.682], ["Mg", 0.0918, 0.7505, 0.5453], ["O", 0.1792, 0.8278, 0.6786], ["Sr", 0.0477, 0.7897, 0.1181], ["Sr", 0.8783, 0.3524, 0.9226], ["O", 0.6066, 0.95, 0.7435], ["Sr", 0.8096, 0.3356, 0.6254], ["Mg", 0.5645, 0.5368, 0.1865], ["O", 0.0715, 0.4333, 0.3425], ["O", 0.7124, 0.1551, 0.1797], ["O", 0.3869, 0.9803, 0.8644], ["O", 0.4958, 0.7066, 0.8837], ["O", 0.3693, 0.4876, 0.4529], ["O", 0.2023, 0.7092, 0.4436], ["Sr", 0.3417, 0.0702, 0.3314], ["Mg", 0.637, 0.3029, 0.1893], ["Sr", 0.422, 0.3519, 0.3253], ["Sr", 0.2802, 0.441, 0.8267], ["O", 0.545, 0.1184, 0.9687], ["O", 0.6785, 0.8679, 0.5337], ["O", 0.6173, 0.6635, 0.2729], ["Sr", 0.0909, 0.2808, 0.7651], ["Sr", 0.5175, 0.2999, 0.8974], ["Mg", 0.6928, 0.1685, 0.0164], ["Sr", 0.4417, 0.37, 0.6115], ["O", 0.3847, 0.2233, 0.456], ["Sr", 0.1982, 0.9536, 0.8382], ["O", 0.2442, 0.371, 0.1851], ["Sr", 0.9043, 0.5365, 0.2703], ["O", 0.4305, 0.8021, 0.3765], ["Sr", 0.9952, 0.1019, 0.9577], ["Mg", 0.3668, 0.1038, 0.9825], ["Mg", 0.5781, 0.8901, 0.4], ["O", 0.0888, 0.2128, 0.4338], ["Mg", 0.303, 0.6499, 0.07], ["O", 0.2938, 0.6095, 0.7054], ["O", 0.499, 0.4823, 0.796], ["O", 0.2135, 0.8882, 0.2149], ["O", 0.7348, 0.7942, 0.0485], ["O", 0.2748, 0.7929, 0.9791], ["O", 0.0055, 0.8892, 0.523], ["O", 0.0595, 0.2824, 0.9886], ["Sr", 0.2358, 0.5611, 0.3011], ["O", 0.8417, 0.3118, 0.4229], ["Mg", 0.3307, 0.8806, 0.1115], ["Mg", 0.9805, 0.5123, 0.7126], ["Mg", 0.3599, 0.3975, 0.0821], ["Sr", 0.1856, 0.5061, 0.56], ["O", 0.7113, 0.4482, 0.2382], ["O", 0.9878, 0.7751, 0.9049], ["Mg", 0.1412, 0.9512, 0.5861], ["Sr", 0.2423, 0.1797, 0.5682], ["O", 0.0128, 0.9909, 0.1301], ["Mg", 0.4831, 0.7405, 0.2374], ["O", 0.4055, 0.6085, 0.2023], ["Mg", 0.1464, 0.2942, 0.2947], ["O", 0.158, 0.6304, 0.1246], ["O", 0.506, 0.3879, 0.1453], ["O", 0.8489, 0.9794, 0.7245], ["Mg", 0.4424, 0.6265, 0.7482], ["Sr", 0.5599, 0.1566, 0.5128], ["O", 0.8665, 0.0541, 0.3678], ["Mg", 0.4964, 0.5537, 0.9442], ["O", 0.6844, 0.8869, 0.2752], ["O", 0.2547, 0.346, 0.6596], ["Sr", 0.6732, 0.5595, 0.7087], ["O", 0.5203, 0.6919, 0.63], ["O", 0.7966, 0.0865, 0.9424], ["Sr", 0.557, 0.0137, 0.1709], ["Sr", 0.9375, 0.0943, 0.5759], ["Mg", 0.4164, 0.8342, 0.9223], ["Sr", 0.8365, 0.8579, 0.4157], ["Sr", 0.3403, 0.778, 0.5833], ["O", 0.6985, 0.3251, 0.0077], ["Mg", 0.6229, 0.8034, 0.6748], ["Mg", 0.1771, 0.0262, 0.13], ["Mg", 0.7697, 0.1817, 0.343], ["O", 0.1926, 0.0867, 0.9793], ["O", 0.0912, 0.4883, 0.8394], ["O", 0.3634, 0.0318, 0.1306], ["Sr", 0.7502, 0.9032, 0.885], ["O", 0.8869, 0.7332, 0.2601], ["O", 0.4991, 0.1999, 0.7207], ["O", 0.8383, 0.4854, 0.7769], ["O", 0.5237, 0.0303, 0.3708], ["Sr", 0.8232, 0.9909, 0.1699]]}, "run_times": ["r²SCAN and HSE06 on the channel in our DFT code, 2 runs (3 to 12 atoms): 24 to 45 s each on 16 vCPUs (AMD EPYC, Intel Xeon).", "melt, quench and vibrations of the glass with PET-MAD, 6 runs (116 atoms): 2,060 to 2,735 s each on 4 vCPUs (AMD EPYC).", "r²SCAN relaxation of the glass in our DFT code, 6 runs (116 atoms): 131 to 851 s each on 16 vCPUs (AMD EPYC).", "levels of the glass in our DFT code, once with HSE06 and twice with dielectric-dependent PBE0, 6 runs (116 atoms): 345 to 571 s each on 16 vCPUs (AMD EPYC, Intel Xeon).", "melt and quench of the film with PET-MAD, 16 runs (148 atoms): 2,002 to 3,001 s each on 4 vCPUs (AMD EPYC).", "relaxation of the sheet on the film with PET-MAD and D3, 16 runs (184 atoms): 338 to 1,171 s each on 4 vCPUs (AMD EPYC, Intel Xeon).", "r²SCAN+rVV10 relaxation of the stack in our DFT code, 16 runs (184 atoms): 111 to 440 s each on 16 vCPUs (AMD EPYC, Intel Xeon)."]}